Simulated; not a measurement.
{"formula": "CsRbAs2S4", "space_group": "C2", "property": "refractive index and optical absorption", "method": {"name": "r²SCAN+rVV10 by independent particles, moved to HSE06's gap, without excitons, local fields, phonons or spin–orbit coupling", "program": "dft", "known_error": "In our tests on 54 crystals with direct gaps over 1.2 eV, it missed the refractive index measured below the gap by 3% on average, while Abbe numbers were about a quarter too high, and absorption near the edge was often only half the measured."}, "notes": ["Local fields, which are strong in a molecule or a molecular ion, would lower the index most along its bonds, and can halve the birefringence.", "The onsets share the error of HSE06's gap. In our tests on 150 semiconductors to which it gave 1 to 4 eV, HSE06 missed the measured gap by 0.3 eV on average, and was up to about 1 eV too narrow in ionic ones.", "Coordinates of k are in the reciprocal axes of the conventional cell.", "The remaining notes are on the crystal's structure and ground state.", "The gap in r²SCAN+rVV10 is typically 20 to 30% too narrow, by our tests."], "structure": {"cell": {"a": 8.469, "b": 10.552, "c": 6.478, "beta": 116.68}, "sites": [["Cs", "2a", 0, 0, 0], ["Rb", "2b", 0, 0.3247, 0.5], ["As", "2a", 0, 0.5998, 0], ["As", "2b", 0, 0.728, 0.5], ["S", "4c", 0.1925, 0.6015, 0.449], ["S", "4c", 0.1941, 0.7255, 0.9508]], "relaxed_in": "r²SCAN+rVV10", "starting_structure": "a calculated one from the Open Quantum Materials Database"}, "values": {"refractive_index_at_long_wavelengths": 2.26, "electronic_permittivity": 5.2, "refractive_index_at_589_nm": 2.45, "refractive_index_at_589_nm_by_polarisation": {"along b": 1.99, "at 9° from a": 2.28, "nearly perpendicular to the ab plane": 3.08}, "birefringence_at_long_wavelengths": 0.77, "birefringence_at_589_nm": 1.087, "abbe_number": 7.1, "onset_of_direct_absorption_at_1_per_μm_eV": 2.79, "onset_above_band_gap_eV": 0.06, "onset_of_direct_absorption_at_10_per_μm_eV": 3.27, "direct_absorption_at_589_nm_per_μm": 0, "efficiency_of_an_ideal_solar_cell_0.5_μm_thick_by_direct_absorption_percent": 6.8}, "ground_state": {"method": "r²SCAN+rVV10", "program": "dft", "energy_above_hull_meV_per_atom": 60, "magnetic_order": "none"}, "notes_on_the_results": {"notes": ["Every transition is moved up by 0.66 eV, which makes the least direct gap 2.77 eV, as in HSE06. The band gap in HSE06 is 2.73 eV, and without phonons nothing is absorbed between the two.", "The transition across r²SCAN+rVV10's least direct gap, at a point near k = (0.08, 1, −0.2), is weak: its Kane energy 2|p|²/m is 0.43 eV, as a mean over polarisations. The first transition at that point whose mean Kane energy is 1 eV or more lies 0.68 eV higher.", "Some polarisation reaches 1 per μm at 2.77 eV, and at 3.06 eV all of them do, a spread of 0.29 eV. The first polarisation lies at 25° from c and the last at 45° from a, 83° apart.", "Up to 10 eV, the mean ε₂, smoothed by 0.1 eV, has peaks of 12 at 3.5 eV, 7.0 at 4.9 eV, 5.1 at 6.5 eV and 5.0 at 8.0 eV.", "The mean indices, the absorption, its onsets and the efficiency are from n and k averaged over the three principal polarisations, whose permittivities are the eigenvalues of the complex tensor. The electronic permittivity is the mean of those eigenvalues in the static limit, and so needn't be the mean index squared.", "Sunlight (AM1.5G) offers 3.7 mA/cm² above the band gap of 2.73 eV, of which a film 500 nm thick on a mirror, with no reflection at its front, absorbs 3.1. With only the radiative loss of a perfect absorber with that gap, a film's efficiency would be 6.8%."]}, "run_times": {"this_property": ["HSE06 single point with band energies (8 atoms, 36 k-points, bands at 9 k-points): 17 s on 16 vCPUs (AMD EPYC).", "r²SCAN+rVV10 single point with independent-particle optics (8 atoms, 80 k-points, 82 bands, k·p interpolation between the k-points): 30 s on 4 vCPUs (AMD EPYC).", "r²SCAN+rVV10 single point with independent-particle optics (8 atoms, 80 k-points, 1 k-point for the optics, 17 empty bands): 40 s on 4 vCPUs (Intel Xeon).", "Together these used 9.2 vCPU-minutes."]}}